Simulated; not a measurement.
{"formula": "MoS2", "space_group": "R3m", "property": "pair of antisites", "of": {"defect": "Mo and S on each other's sites", "ends_as": "another defect, in which an exchanged atom lies far from the site that it was given", "charge": 0}, "method": {"name": "r²SCAN+rVV10 supercell, relaxed in a fixed cell", "program": "dft", "known_error": "It wasn't checked against measurement; in seven tests a larger cell changed it by up to 0.34 eV, and may change it by more where the two atoms aren't neighbours or leave their sites."}, "notes": ["Two nearby atoms of unlike elements, from among Mo and S, were exchanged in a supercell of 75 atoms that repeats every 11.1 Å, and all atoms were relaxed in the fixed cell.", "Only the neutral defect was calculated, though in a crystal with a gap a charged one may cost less.", "An element's sites are numbered in the order in which the structure lists them."], "caution": "The crystal's structure or ground state is in some doubt; see the notes after the results.", "structure": {"cell": {"a": 3.175, "c": 18.585}, "sites": [["Mo", "3a", 0, 0, 0], ["S", "3a", 0, 0, 0.2497], ["S", "3a", 0, 0, 0.417]], "relaxed_in": "r²SCAN+rVV10", "starting_structure": "a measured one from the Crystallography Open Database"}, "values": {"energy_to_exchange_two_nearby_atoms_eV": 8.53}, "ground_state": {"method": "r²SCAN+rVV10", "program": "dft", "energy_above_hull_meV_per_atom": 0, "magnetic_order": "none"}, "notes_on_the_results": {"notes": ["The cheapest pair that stays exchanged is Mo–S2 (2.40 Å), whose exchange takes 8.53 eV.", "The exchanged Mo ends 1.2 Å from the site that it was given, so the energy is that of what the swap turns into, and not of a plain pair of antisites. The distances that shorten by 0.4 Å or more, to under 3.6 Å, are 2 Mo–S from 3.18 to 2.36 Å, 2 Mo–S from 3.18 to 2.57 Å and 1 Mo–S from 3.59 to 2.64 Å. Besides, 1 S and 1 Mo move by 0.8 to 1.2 Å.", "The exchanged atoms' moments: Mo +1.5 μB, against +0.0 on its own site. Each is counted in a sphere whose size follows the atom's shortest bond, so part of a change can come from that. It has a moment of 2.00 μB. The crystal's gap in r²SCAN+rVV10 is 1.02 eV, and the swap leaves 3.0 empty states in it, about 0.6 eV above the valence band. Further empty levels lie down to about 0.2 eV under the conduction band.", "A learned potential (PET-OMat) gave DFT its first guesses, and found no other low minimum by pushing the atoms around this pair, leaving aside any in which it goes back. Also relaxed: Mo–S1 (3.98 Å) from a pushed guess, 1.67 eV higher; Mo–S1 (3.98 Å) from its first guess, 2.04 eV higher. Mo–S1 (2.40 Å) doesn't count, since in that potential one of the two atoms goes back to its own site. The relaxation kept any symmetry that the pair has, which may be all that stops its atoms from going back.", "The remaining notes are on the crystal's structure and ground state.", "At its size, the gap in r²SCAN+rVV10 is typically 20 to 40% too narrow, by our tests, and can be under half the real one."]}, "run_times": {"this_property": ["The learned potential PET-OMat, relaxations of a supercell with an antisite pair, 2 runs (75 atoms): 39 s (1 defect position) and 2.2 min (2 defect positions) on 16 vCPUs (AMD EPYC).", "r²SCAN+rVV10 relaxation in a fixed cell, 6 runs (75 atoms, 4 k-points): from 1.9 min to 7.3 min (both of those: 4 steps) on 16 vCPUs, summing to 26 min.", "r²SCAN+rVV10 single point, 7 runs (75 atoms): from 90 s (4 k-points, spin-polarised) to 4.3 min (3×3×3 k-mesh, spin-polarised) on 16 vCPUs, summing to 20 min.", "r²SCAN+rVV10 single point, 2 runs (3 atoms): 3 s (100 k-points) and 3 s (675 k-points) on 4 vCPUs (AMD EPYC).", "Together these used 13 vCPU-hours.", "Its runs, timed or not, include those on the perfect crystal."]}}